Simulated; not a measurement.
{"formula": "Co2TiGa", "space_group": "Fm-3m", "property": "relaxed structure and ground state", "method": {"name": "PBE", "program": "VASP 6.6.1", "in_general": "The crystal is relaxed with density functional theory in VASP, a plane-wave PAW code, using PBE, a GGA functional, with spin. DFT starts from a learned potential's guess (PET-MAD or PET-OMat) where that lies near the starting structure, and from the starting structure too where the guess goes far. A few collinear magnetic orders are tried wherever a moment survives, and the relaxation keeps the starting symmetry unless such an order lowers it. All this is at 0 K, for perfectly ordered crystals, without zero-point energy, spin–orbit coupling, a Hubbard U or long-range dispersion forces. VASP gives the energies, forces and stresses, and our own optimiser moves the atoms and the cell, with the stress corrected for the finite cutoff."}, "structure": {"cell": {"a": 5.835}, "sites": [["Co", "8c", 0.25, 0.25, 0.25], ["Ti", "4a", 0, 0, 0], ["Ga", "4b", 0.5, 0.5, 0.5]], "relaxed_in": "PBE", "starting_structure": "a measured one from the Crystallography Open Database", "before_relaxation": {"space_group": "Fm-3m", "cell": {"a": 5.848}, "sites": [["Co", "8c", 0.25, 0.25, 0.25], ["Ti", "4a", 0, 0, 0], ["Ga", "4b", 0.5, 0.5, 0.5]]}}, "values": {"volume_Å3_per_atom": 12.41, "density_g_per_cm3": 7.87, "formation_energy_eV_per_atom": -0.517, "band_gap_eV": 0.0, "magnetic_order": "ferromagnetic", "net_spin_moment_μB_per_formula_unit": 1.01, "largest_atomic_spin_moment_μB": 0.62}, "measured": ["Measured at an unlisted temperature: a = 5.848 Å (Ooiwa, Journal of the Physical Society of Japan 54, 1581, 1985; COD 1525031). The relaxed volume is 0.7% smaller."], "notes_on_the_results": {"notes": ["Relaxed Co₂TiGa: space group Fm-3m, 4 atoms in the primitive cell, 12.41 Å³ per atom, 7.87 g/cm³", "Neighbours: Co has 4 Ga at 2.53 Å, 4 Ti at 2.53 Å and 6 Co at 2.92 Å. Ti has 8 Co at 2.53 Å and 6 Ga at 2.92 Å. Ga has 8 Co at 2.53 Å and 6 Ti at 2.92 Å.", "Formation energy: −0.517 eV per atom, from ferromagnetic hcp Co (space group P6_3/mmc), hcp Ti (space group P6_3/mmc) and α-Ga (space group Cmce).", "Magnetism: ferromagnetic, with a net moment of 1.01 μB per formula unit (μ₀M = 0.236 T). The moments within atomic spheres, whose radii are about 0.4 of each atom's shortest bond and so grow with it, are Co 0.62, Ti −0.13 μB.", "This is the lowest state found from eight collinear starts. On the structure relaxed from parallel spins, rougher runs with fewer k-points give the states these energies in meV per Co, by the share of Co–Co pairs that are opposed: parallel, 0; 1/3 at 2.92 Å, +12.2; 1/6 at 2.92 Å, +13.9; 2/3 at 2.92 Å (0.4 μB on Co), +35. With each relaxed and with the full k-points, the best other state lies 7.5 meV per Co higher. The list leaves out the state without moments, which lies at +41.", "Band gap (PBE): none, so it is a metal. The density of states at the Fermi level, averaged over about 0.1 eV, is 0.37 per eV per atom. Its spin polarisation is 95%, in favour of the majority spin. It isn't a half-metal: the minority spin has a gap of 0.14 eV, but the Fermi level lies 0.05 eV below it."]}, "run_times": {"this_calculation": ["VASP, PBE single point, 9 runs: from 15 s (4 atoms, 8×8×8 k-mesh, light settings) to 4.2 min (8 atoms, 1,728 k-points, spin-polarised) on 16 vCPUs, summing to 11 min.", "VASP, PBE single point, 2 runs (16 atoms, spin-polarised): 1.7 min (128 k-points, light settings) and 12 min (864 k-points) on 32 vCPUs.", "The learned potential PET-OMat, finite-difference Hessian to precondition DFT's relaxation, 7 runs: from 8 s (8 atoms) to 12 s (4 atoms) on 4 vCPUs (AMD EPYC), summing to 62 s.", "VASP, PBE relaxation, 5 runs (spin-polarised, 2 steps): from 49 s (4 atoms, 432 k-points) to 9.4 min (8 atoms, 1,728 k-points) on 16 vCPUs, summing to 15 min.", "VASP, PBE relaxation, 2 runs (16 atoms, spin-polarised): 8.1 min (100 k-points, 4 steps) and 12 min (864 k-points, 2 steps) on 32 vCPUs (Intel Xeon).", "VASP, PBE single point with band energies (4 atoms, 3,456 k-points, bands at 109 k-points, spin-polarised): 2.0 min on 16 vCPUs (AMD EPYC).", "Together these used 26 vCPU-hours."]}}